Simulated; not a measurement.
{"formula": "MgV2O6", "space_group": "C2/m", "property": "relaxed structure and ground state", "method": {"name": "HSEsol", "program": "dft", "in_general": "The crystal is relaxed with density functional theory in a plane-wave PAW code, using HSEsol, a hybrid of PBEsol with a quarter of exact exchange at short range, with spin. DFT starts from a learned potential's guess (PET-MAD or PET-OMat) where that lies near the starting structure, and from the starting structure too where the guess goes far. A few collinear magnetic orders are tried wherever a moment survives, and the relaxation keeps the starting symmetry unless such an order lowers it. All this is at 0 K, for perfectly ordered crystals, without zero-point energy, spin–orbit coupling, a Hubbard U or long-range dispersion forces. Here r²SCAN relaxes each crystal first and searches its magnetic orders. HSEsol then relaxes it again on a coarser k-mesh, and its energy is corrected to the usual mesh by the change that r²SCAN shows between the two. In HSE06, where we tested it, that leaves an error of about 2 meV per atom in an insulator, and up to 20 in a metal. Where both functionals give a crystal no moments and a gap of over 0.15 eV, and r²SCAN shows that the coarser mesh displaces its structure, that is corrected in the same way.", "caveats": ["HSEsol keeps HSE06's screening length, which HSE06's authors chose partly by its agreement with 13 solids' measured band gaps, and this crystal may have been among them."]}, "caution": "Some of these results are doubtful; see the notes after them.", "values": {"volume_Å3_per_atom": 12.76, "density_g_per_cm3": 3.21, "formation_energy_eV_per_atom": -2.578, "band_gap_eV": 4.33, "least_direct_gap_eV": 4.47, "magnetic_order": "none"}, "structure": {"cell": {"a": 9.739, "b": 3.481, "c": 6.876, "beta": 99.7}, "sites": [["Mg", "2a", 0, 0, 0], ["V", "4i", 0.2499, 0, 0.6879], ["O", "4i", 0.1062, 0, 0.7732], ["O", "4i", 0.2327, 0, 0.393], ["O", "4i", 0.3814, 0, 0.8748]], "relaxed_in": "HSEsol", "starting_structure": "a measured one from the Crystallography Open Database", "before_relaxation": {"space_group": "C2/m", "cell": {"a": 9.279, "b": 3.502, "c": 6.731, "beta": 111.77}, "sites": [["Mg", "2a", 0, 0, 0], ["V", "4i", 0.1949, 0, 0.6564], ["O", "4i", 0.0393, 0, 0.7236], ["O", "4i", 0.307, 0, 0.4348], ["O", "4i", 0.3483, 0, 0.8867]]}}, "measured": ["The calculation began from the structure of COD 1522587 (Ng and Calvo, Canadian Journal of Chemistry 50, 3619, 1972)."], "notes_on_the_results": {"notes": ["Relaxed MgV₂O₆: space group C2/m, 9 atoms in the primitive cell, 12.76 Å³ per atom, 3.21 g/cm³", "Neighbours: Mg has 6 O (2 at 2.01 and 4 at 2.18 Å) [MgO₆ octahedron, angles 74 to 106°]. V has 5 O at 1.61 to 2.01 Å. O1 has 1 V at 1.61 Å and 1 Mg at 2.01 Å. O2 has 3 V (2 at 1.84 and 1 at 2.01 Å). O3 has 1 V at 1.65 Å and 2 Mg at 2.18 Å. The shortest V–V distance is 3.12 Å, Mg–V 3.44 Å and Mg–Mg 3.48 Å.", "DFT ends in this structure from the starting structure. From a learned potential's guess it ends in another form, which isn't clearly lower. The other start was tried in r²SCAN alone.", "Formation energy: −2.578 eV per atom, from hcp Mg (space group P6_3/mmc), bcc V (space group Im-3m, ferromagnetic in the lowest state that our search found in HSEsol, unlike the real metal) and O₂ molecules.", "Magnetism: no moments.", "r²SCAN had relaxed the crystal to 11.24 Å³ per atom.", "Band gap (HSEsol): 4.33 eV, indirect, from the zone-boundary point k = (0, 0, 0.5) to the zone-boundary point k = (0.5, 0.5, 0). The least direct gap is 4.47 eV, at the zone-boundary point k = (0.5, 0.5, 0). On this structure r²SCAN's gap is 3.10 eV, and its least direct gap is 3.25 eV. Here k is in the reciprocal axes of the conventional cell."]}, "run_times": {"this_calculation": ["r²SCAN single point, 6 runs (9 atoms): from 4 s (30 k-points) to 9 s (384 k-points) on 4 vCPUs (AMD EPYC), summing to 48 s.", "r²SCAN relaxation, 3 runs (9 atoms): from 6 s (72 k-points, 6 steps) to 10 s (108 k-points, 6 steps) on 4 vCPUs (AMD EPYC), summing to 24 s.", "HSEsol relaxation, 2 runs (9 atoms, 30 k-points): 19 s (2 steps) and 13 min (33 steps) on 16 vCPUs (Intel Xeon).", "r²SCAN single point with band energies, 3 runs (9 atoms, 108 k-points): from 5 s (bands at 23 k-points) to 12 s (bands at 154 k-points) on 4 vCPUs (AMD EPYC), summing to 22 s.", "HSEsol single point (9 atoms, 48 k-points): 13 s on 16 vCPUs (AMD EPYC).", "Together these used 3.8 vCPU-hours."]}}